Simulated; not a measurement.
{"formula": "Ba6Mn5O16", "space_group": "Cmce", "property": "Bader charges", "method": {"name": "r²SCAN+U (U = 1.7 eV on Mn), with Bader's analysis of the density", "program": "our DFT code", "known_error": "In our tests on over 100 crystals, our DFT code's and VASP's mean charges of an element differed by 0.01 e in the median, and by about 0.3 e at most, in perchlorates, where our DFT code's match a calculation with all the electrons."}, "notes": ["Sites are numbered by element in the order of the structure's list, and are given only where an element's atoms differ by 0.05 e or more.", "A Bader charge is not an oxidation state: in a salt it's usually smaller, and in an alloy it also counts how the atoms share the space.", "Our own script averages the atoms' charges, and gives any maximum of the density on a bond between two like atoms of a non-metal or metalloid to those atoms.", "The remaining notes are on the crystal's structure and ground state.", "In our tests on oxides, the gap in r²SCAN with a U missed measured ones by 0.5 eV on average, and was about as often too wide as too narrow.", "r²SCAN+U can choose the wrong magnetic order, or give one to a crystal that really has none."], "caution": "The crystal's structure or ground state is in some doubt; see the notes after the results.", "values": {"mean_charges_e": {"Ba": 1.61, "Mn": 1.93, "O": -1.21}, "charges_of_unlike_sites_e": {"O1": -1.24, "O2": -1.24, "O3": -1.23, "O4": -1.2, "O5": -1.18, "O6": -1.2}, "mean_basin_volumes_Å3": {"Ba": 22.8, "Mn": 6.6, "O": 13.0}}, "structure": {"cell": {"a": 5.716, "b": 13.167, "c": 20.071}, "sites": [["Ba", "8f", 0, 0.0838, 0.322], ["Ba", "8f", 0, 0.1239, 0.8363], ["Ba", "8f", 0, 0.1452, 0.5222], ["Mn", "4a", 0, 0, 0], ["Mn", "8f", 0, 0.121, 0.0928], ["Mn", "8f", 0, 0.2543, 0.6885], ["O", "8e", 0.25, 0.2399, 0.25], ["O", "8f", 0, 0.0891, 0.1841], ["O", "8f", 0, 0.1169, 0.684], ["O", "8f", 0, 0.1451, 0.9984], ["O", "16g", 0.2164, 0.2241, 0.1151], ["O", "16g", 0.2232, 0.0183, 0.069]], "relaxed_in": "r²SCAN+U (U = 1.7 eV on Mn)", "starting_structure": "a measured one from the Crystallography Open Database"}, "ground_state": {"method": "r²SCAN+U", "program": "our DFT code", "energy_above_hull_meV_per_atom": 0, "magnetic_order": "antiferromagnetic"}, "notes_on_the_results": {"notes": ["The remaining notes are on the crystal's structure and ground state.", "In rougher runs, whose k-points may differ, another magnetic order has nearly the lowest one's energy, and a gap in r²SCAN+U that is about 0.3 eV narrower."]}, "run_times": {"this_property": ["Our DFT code, r²SCAN+U single point with Bader charges (108 atoms, 36 k-points, spin-polarised): 5.6 min on 32 vCPUs (AMD EPYC)."]}}